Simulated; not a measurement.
{"formula": "C3H10NO5P", "space_group": "P2_1/c", "property": "band gap", "method": {"name": "HSE06, without phonons or spin–orbit coupling, but for the values that name the coupling", "program": "dft", "known_error": "In our tests on crystals of molecules or rare-gas atoms, HSE06's gap was 2 to 4.6 eV narrower than our G₀W₀'s and 3.8 narrower than one measured band gap, though 0.3 above one edge of absorption."}, "notes": ["HSE06's band edges were sought on its k-mesh, at points where the ground state's bands lie at or near their edges, and where its own levels pointed to a narrower gap. So a place that symmetry doesn't fix is usually taken from those bands, and is only rough.", "Coordinates of k are in the reciprocal axes of the conventional cell."], "values": {"band_gap_eV": 6.72, "gap_type": "indirect, but nearly direct", "valence_top_at": "near k = (0.23, 0.02, −0.16)", "conduction_bottom_at": "Γ", "least_direct_gap_eV": 6.74, "least_direct_gap_at": "Γ", "band_gap_with_spin_orbit_eV": 6.72}, "structure": {"cell": {"a": 6.629, "b": 14.527, "c": 9.502, "beta": 127.55}, "sites": [["C", "4e", 0.0515, 0.1182, 0.1723], ["C", "4e", 0.1231, 0.5483, 0.3302], ["C", "4e", 0.3301, 0.5942, 0.3314], ["H", "4e", 0.0901, 0.0548, 0.6617], ["H", "4e", 0.1153, 0.1713, 0.273], ["H", "4e", 0.1354, 0.5553, 0.8051], ["H", "4e", 0.1407, 0.0254, 0.4405], ["H", "4e", 0.2216, 0.0824, 0.2062], ["H", "4e", 0.2403, 0.7444, 0.5588], ["H", "4e", 0.2145, 0.5063, 0.45], ["H", "4e", 0.2211, 0.1729, 0.5621], ["H", "4e", 0.3659, 0.1707, 0.0137], ["H", "4e", 0.4507, 0.1057, 0.689], ["P", "4e", 0.0802, 0.6733, 0.5385], ["O", "4e", 0.1398, 0.219, 0.9775], ["O", "4e", 0.2326, 0.6038, 0.6863], ["O", "4e", 0.2631, 0.1088, 0.604], ["O", "4e", 0.3427, 0.5882, 0.2093], ["O", "4e", 0.4891, 0.6394, 0.4804], ["N", "4e", 0.027, 0.5139, 0.8249]], "relaxed_in": "r²SCAN+rVV10", "starting_structure": "a measured one from the Crystallography Open Database"}, "ground_state": {"method": "r²SCAN+rVV10", "program": "dft", "energy_above_hull_meV_per_atom": 162, "band_gap_eV": 5.46, "magnetic_order": "none"}, "notes_on_the_results": {"notes": ["At their nearest, the two edges' k-points lie 0.23 Å⁻¹ apart.", "Spin–orbit coupling doesn't change the gap in r²SCAN on this structure, and so is taken not to change HSE06's."]}, "run_times": {"this_property": ["HSE06 single point with band energies (80 atoms, 8 k-points, bands at 6 k-points): 52 s on 32 vCPUs (Intel Xeon).", "r²SCAN single point, 2 runs (80 atoms): 23 s (18 k-points) and 49 s (60 k-points) on 16 vCPUs (Intel Xeon).", "r²SCAN single point with band energies, 3 runs (80 atoms, 18 k-points): from 26 s (bands at 15 k-points) to 29 s (bands at 35 k-points) on 16 vCPUs (Intel Xeon), summing to 84 s.", "r²SCAN+SOC single point with band energies (80 atoms, 18 k-points, with a search for the band edges over many further k-points): 59 s on 16 vCPUs (Intel Xeon).", "Together these used 85 vCPU-minutes.", "Of these, the runs added for a study of the band edges with spin–orbit coupling (methods run: r²SCAN, r²SCAN+SOC) used 57 vCPU-minutes.", "A calculation may also rest on runs that weren't added for it."]}}